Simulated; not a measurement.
{"formula": "BaMgH4", "space_group": "Cmcm", "property": "dielectric response", "method": {"name": "r²SCAN perturbation theory, at 0 K", "program": "dft", "known_error": "In our tests against measurements, in r²SCAN, electronic permittivities of main-group and closed-shell compounds were typically 4% too high (65 crystals)."}, "notes": ["The indices and the reflectance, at normal incidence, hold well below the gap and above the vibrations, and the polarisability is by Clausius and Mossotti's relation. A single permittivity is a mean over directions, and the single index and the reflectance follow from the mean electronic permittivity. The principal indices are listed lowest first, and the birefringence is their spread.", "Tensors have x along a and y in the plane of a and b, and a Born tensor is that of the atom at its site's listed position, with a row for each direction of the field. An element's sites are numbered in the structure's order.", "The listed frequencies are harmonic, at Γ and transverse, with each degenerate set given once, and a negative one is imaginary. Stability away from Γ wasn't calculated.", "The remaining notes are on the crystal's structure and ground state.", "The gap in r²SCAN is typically 20 to 30% too narrow, by our tests."], "caution": "Some of these results are doubtful; see the notes after them.", "values": {"static_permittivity": null, "electronic_permittivity": 4.14, "ionic_permittivity": null, "refractive_index": 2.03, "principal_refractive_indices": [2.007, 2.034, 2.061], "birefringence": 0.054, "reflectance_below_the_gap": 0.116, "electronic_polarisability_Å3_per_formula_unit": 9.88, "static_permittivity_tensor": null, "electronic_permittivity_tensor": [[4.25, 0, 0], [0, 4.03, 0], [0, 0, 4.14]], "born_charges_e": [{"site": "Ba", "mean": 2.4, "tensor": [[2.4, 0, 0], [0, 2.33, 0], [0, 0, 2.47]]}, {"site": "Mg", "mean": 1.74, "tensor": [[1.88, 0, 0], [0, 1.59, 0], [0, 0, 1.75]]}, {"site": "H1", "mean": -1.05, "tensor": [[-0.97, 0, 0], [0, -1.05, -0.1], [0, -0.06, -1.12]]}, {"site": "H2", "mean": -1.05, "tensor": [[-1.26, 0, 0], [0, -0.83, 0], [0, 0, -1.05]]}, {"site": "H3", "mean": -1.02, "tensor": [[-1.03, 0, 0], [0, -1.02, -0.05], [0, -0.12, -1.03]]}], "infrared_active_frequencies_cm-1": [-11, 148, 156, 296, 408, 579, 625, 637, 707, 709, 954, 1048, 1066, 1237, 1354, 1476], "permittivity_that_each_adds": null, "other_optical_frequencies_cm-1": [74, 80, 81, 177, 249, 265, 548, 688, 710, 720, 723, 799, 852, 916, 1021, 1140, 1260], "highest_polar_longitudinal_frequency_cm-1": 1488}, "structure": {"cell": {"a": 4.17, "b": 13.681, "c": 5.68}, "sites": [["Ba", "4c", 0, 0.3629, 0.25], ["Mg", "4c", 0, 0.0961, 0.25], ["H", "4a", 0, 0, 0], ["H", "4c", 0, 0.5836, 0.25], ["H", "8f", 0, 0.1891, 0.0083]], "relaxed_in": "r²SCAN", "starting_structure": "a calculated one from the Materials Project"}, "ground_state": {"method": "r²SCAN", "program": "dft", "energy_above_hull_meV_per_atom": 5, "magnetic_order": "none"}, "notes_on_the_results": {"notes": ["The static permittivity is too unsure to count as a result. A polar vibration, at 11i cm⁻¹, is too near zero to tell whether the crystal would distort, since for such a vibration a real frequency under 60 cm⁻¹ can't be told from an imaginary one. From the electrons and the real vibrations alone, the static permittivity would be 17.6 along a, 13.5 along b and 9.68 along c, with a mean of 13.6. That leaves out a polar vibration that came out imaginary or at zero, so a real crystal's value may be far higher for a field along that vibration's dipole.", "The lowest optical vibration's kinetic energy is 57% H and 34% Mg, and the highest one's 100% H.", "By site, the lowest vibration's kinetic energy is 48% H1 and 34% Mg.", "The structure's symmetry forbids piezoelectricity."]}, "run_times": {"this_property": ["r²SCAN DFPT Γ-point phonons, permittivity and Born charges with their ground state (12 atoms, 72 k-points, further k-points of its own for the field's response): 18 s on 16 vCPUs (AMD EPYC)."]}}